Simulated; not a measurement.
{"series": "Responses to fields and strains: Al0.67Sc0.33N with 3n O on anion sites and n cation vacancies, in a cell of 48 formula units, stress-free", "what_changes": "the number n", "about": "These values are gathered from the members' own records, and the series may have further members that aren't given here. A pair of members is compared in the methods that have both. The methods disagree on it if two put it in opposite orders, each by more than any stated margin, and it's otherwise too close to tell if one is within that margin. Signs are counted likewise. A percentage is null where the mean size is within the margin. Agreement between methods doesn't show that they're right.", "quantities": [{"quantity": "the wurtzite phase's static permittivity along c", "methods_and_checks": ["DFT, for one domain at 0 K, from structures that the learned potential PET-MAD proposed. Each functional has its own relaxations. Against measurements, the static permittivity of stress-free cells in r²SCAN+rVV10 had errors of −35 to +15% (9 values) in AlN and its alloys."], "members": [{"member": "n = 0 (Al32Sc16N48)", "r²SCAN+rVV10": 12.93, "r²SCAN": 12.89, "PBEsol": 13.91, "LDA": 13.76, "HSE06": 12.78}, {"member": "n = 1 (Al31Sc16N45O3)", "r²SCAN+rVV10": 12.67, "r²SCAN": 12.64, "PBEsol": 13.59, "LDA": 13.41, "HSE06": 12.46}, {"member": "n = 2 (Al30Sc16N42O6)", "r²SCAN+rVV10": 12.97, "r²SCAN": 12.95, "PBEsol": 13.87, "LDA": 13.65, "HSE06": 12.73}], "agreement": {"margin": 0.05, "all methods": {"on_each_member's_sign": {"agree": 3, "disagree": 0}, "on_each_pair's_order": {"agree": 2, "disagree": 1}}, "r²SCAN against r²SCAN+rVV10": {"on_each_member's_sign": {"agree": 3, "disagree": 0}, "on_each_pair's_order": {"agree": 2, "disagree": 0, "too_close_to_tell": 1}, "mean_difference": -0.03, "mean_absolute_difference_as_percent_of_the_mean_size": 0.2, "mean_absolute_difference_in_changes_between_members_as_percent_of_their_mean_size": 6.7}, "PBEsol against r²SCAN+rVV10": {"on_each_member's_sign": {"agree": 3, "disagree": 0}, "on_each_pair's_order": {"agree": 2, "disagree": 0, "too_close_to_tell": 1}, "mean_difference": 0.933, "mean_absolute_difference_as_percent_of_the_mean_size": 7.3, "mean_absolute_difference_in_changes_between_members_as_percent_of_their_mean_size": 26.7}, "LDA against r²SCAN+rVV10": {"on_each_member's_sign": {"agree": 3, "disagree": 0}, "on_each_pair's_order": {"agree": 2, "disagree": 0, "too_close_to_tell": 1}, "mean_difference": 0.75, "mean_absolute_difference_as_percent_of_the_mean_size": 5.8, "mean_absolute_difference_in_changes_between_members_as_percent_of_their_mean_size": 50.0}, "HSE06 against r²SCAN+rVV10": {"on_each_member's_sign": {"agree": 3, "disagree": 0}, "on_each_pair's_order": {"agree": 2, "disagree": 0, "too_close_to_tell": 1}, "mean_difference": -0.2, "mean_absolute_difference_as_percent_of_the_mean_size": 1.6, "mean_absolute_difference_in_changes_between_members_as_percent_of_their_mean_size": 30.0}}}, {"quantity": "the wurtzite phase's e33, in C/m²", "methods_and_checks": ["DFT, for one domain at 0 K, from structures that the learned potential PET-MAD proposed. Each functional has its own relaxations. Against measurements, the constants e of stress-free cells in r²SCAN+rVV10 had errors of −13 to +24% (14 values) in AlN and its alloys."], "members": [{"member": "n = 0 (Al32Sc16N48)", "r²SCAN+rVV10": 2.52, "r²SCAN": 2.41, "PBEsol": 2.69, "LDA": 2.85, "HSE06": 2.53}, {"member": "n = 1 (Al31Sc16N45O3)", "r²SCAN+rVV10": 2.38, "r²SCAN": 2.27, "PBEsol": 2.51, "LDA": 2.67, "HSE06": 2.36}, {"member": "n = 2 (Al30Sc16N42O6)", "r²SCAN+rVV10": 2.47, "r²SCAN": 2.37, "PBEsol": 2.58, "LDA": 2.72, "HSE06": 2.44}], "agreement": {"margin": 0.015, "all methods": {"on_each_member's_sign": {"agree": 3, "disagree": 0}, "on_each_pair's_order": {"agree": 3, "disagree": 0}}, "r²SCAN against r²SCAN+rVV10": {"on_each_member's_sign": {"agree": 3, "disagree": 0}, "on_each_pair's_order": {"agree": 3, "disagree": 0}, "mean_difference": -0.107, "mean_absolute_difference_as_percent_of_the_mean_size": 4.3, "mean_absolute_difference_in_changes_between_members_as_percent_of_their_mean_size": 7.1}, "PBEsol against r²SCAN+rVV10": {"on_each_member's_sign": {"agree": 3, "disagree": 0}, "on_each_pair's_order": {"agree": 3, "disagree": 0}, "mean_difference": 0.137, "mean_absolute_difference_as_percent_of_the_mean_size": 5.6, "mean_absolute_difference_in_changes_between_members_as_percent_of_their_mean_size": 42.9}, "LDA against r²SCAN+rVV10": {"on_each_member's_sign": {"agree": 3, "disagree": 0}, "on_each_pair's_order": {"agree": 3, "disagree": 0}, "mean_difference": 0.29, "mean_absolute_difference_as_percent_of_the_mean_size": 11.8, "mean_absolute_difference_in_changes_between_members_as_percent_of_their_mean_size": 57.1}, "HSE06 against r²SCAN+rVV10": {"on_each_member's_sign": {"agree": 3, "disagree": 0}, "on_each_pair's_order": {"agree": 3, "disagree": 0}, "mean_difference": -0.0133, "mean_absolute_difference_as_percent_of_the_mean_size": 0.8, "mean_absolute_difference_in_changes_between_members_as_percent_of_their_mean_size": 28.6}}}, {"quantity": "the wurtzite phase's d33 with its plane clamped, in pm/V", "methods_and_checks": ["DFT, for one domain at 0 K, from structures that the learned potential PET-MAD proposed. Each functional has its own relaxations. Against measurements, the constants d of stress-free cells in r²SCAN+rVV10 had errors of −22 to +28% (9 values) in AlN and its alloys."], "members": [{"member": "n = 0 (Al32Sc16N48)", "r²SCAN+rVV10": 12.06, "r²SCAN": 11.32, "PBEsol": 14.52, "LDA": 15.29, "HSE06": 12.17}, {"member": "n = 1 (Al31Sc16N45O3)", "r²SCAN+rVV10": 11.65, "r²SCAN": 10.92, "PBEsol": 13.87, "LDA": 14.6, "HSE06": 11.51}, {"member": "n = 2 (Al30Sc16N42O6)", "r²SCAN+rVV10": 13.15, "r²SCAN": 12.37, "PBEsol": 15.46, "LDA": 16.16, "HSE06": 12.93}], "agreement": {"margin": 0.05, "all methods": {"on_each_member's_sign": {"agree": 3, "disagree": 0}, "on_each_pair's_order": {"agree": 3, "disagree": 0}}, "r²SCAN against r²SCAN+rVV10": {"on_each_member's_sign": {"agree": 3, "disagree": 0}, "on_each_pair's_order": {"agree": 3, "disagree": 0}, "mean_difference": -0.75, "mean_absolute_difference_as_percent_of_the_mean_size": 6.1, "mean_absolute_difference_in_changes_between_members_as_percent_of_their_mean_size": 3.3}, "PBEsol against r²SCAN+rVV10": {"on_each_member's_sign": {"agree": 3, "disagree": 0}, "on_each_pair's_order": {"agree": 3, "disagree": 0}, "mean_difference": 2.33, "mean_absolute_difference_as_percent_of_the_mean_size": 19.0, "mean_absolute_difference_in_changes_between_members_as_percent_of_their_mean_size": 16.0}, "LDA against r²SCAN+rVV10": {"on_each_member's_sign": {"agree": 3, "disagree": 0}, "on_each_pair's_order": {"agree": 3, "disagree": 0}, "mean_difference": 3.06, "mean_absolute_difference_as_percent_of_the_mean_size": 24.9, "mean_absolute_difference_in_changes_between_members_as_percent_of_their_mean_size": 18.7}, "HSE06 against r²SCAN+rVV10": {"on_each_member's_sign": {"agree": 3, "disagree": 0}, "on_each_pair's_order": {"agree": 3, "disagree": 0}, "mean_difference": -0.0833, "mean_absolute_difference_as_percent_of_the_mean_size": 1.3, "mean_absolute_difference_in_changes_between_members_as_percent_of_their_mean_size": 22.0}}}, {"quantity": "the wurtzite phase's thickness coupling kt², in %", "methods_and_checks": ["DFT, for one domain at 0 K, from structures that the learned potential PET-MAD proposed. Each functional has its own relaxations. Against measurements, the coupling of stress-free cells in r²SCAN+rVV10 had errors of −4 to +94% (7 values) in AlN and its alloys."], "members": [{"member": "n = 0 (Al32Sc16N48)", "r²SCAN+rVV10": 21.0, "r²SCAN": 19.3, "PBEsol": 24.0, "LDA": 26.4, "HSE06": 21.4}, {"member": "n = 1 (Al31Sc16N45O3)", "r²SCAN+rVV10": 19.8, "r²SCAN": 18.2, "PBEsol": 22.5, "LDA": 24.7, "HSE06": 19.7}, {"member": "n = 2 (Al30Sc16N42O6)", "r²SCAN+rVV10": 22.0, "r²SCAN": 20.3, "PBEsol": 24.5, "LDA": 26.7, "HSE06": 21.9}], "agreement": {"margin": 0.15, "all methods": {"on_each_member's_sign": {"agree": 3, "disagree": 0}, "on_each_pair's_order": {"agree": 3, "disagree": 0}}, "r²SCAN against r²SCAN+rVV10": {"on_each_member's_sign": {"agree": 3, "disagree": 0}, "on_each_pair's_order": {"agree": 3, "disagree": 0}, "mean_difference": -1.67, "mean_absolute_difference_as_percent_of_the_mean_size": 8.0, "mean_absolute_difference_in_changes_between_members_as_percent_of_their_mean_size": 4.5}, "PBEsol against r²SCAN+rVV10": {"on_each_member's_sign": {"agree": 3, "disagree": 0}, "on_each_pair's_order": {"agree": 3, "disagree": 0}, "mean_difference": 2.73, "mean_absolute_difference_as_percent_of_the_mean_size": 13.1, "mean_absolute_difference_in_changes_between_members_as_percent_of_their_mean_size": 22.7}, "LDA against r²SCAN+rVV10": {"on_each_member's_sign": {"agree": 3, "disagree": 0}, "on_each_pair's_order": {"agree": 3, "disagree": 0}, "mean_difference": 5.0, "mean_absolute_difference_as_percent_of_the_mean_size": 23.9, "mean_absolute_difference_in_changes_between_members_as_percent_of_their_mean_size": 31.8}, "HSE06 against r²SCAN+rVV10": {"on_each_member's_sign": {"agree": 3, "disagree": 0}, "on_each_pair's_order": {"agree": 3, "disagree": 0}, "mean_difference": 0.0667, "mean_absolute_difference_as_percent_of_the_mean_size": 1.0, "mean_absolute_difference_in_changes_between_members_as_percent_of_their_mean_size": 22.7}}}, {"quantity": "the wurtzite phase's C33, in GPa", "methods_and_checks": ["DFT, for one domain at 0 K, from structures that the learned potential PET-MAD proposed. Each functional has its own relaxations. Against measurements, the stiffness of stress-free cells in r²SCAN+rVV10 had errors of −16 to +14% (19 values) in AlN and its alloys."], "members": [{"member": "n = 0 (Al32Sc16N48)", "r²SCAN+rVV10": 209.0, "r²SCAN": 213.0, "PBEsol": 185.0, "LDA": 187.0, "HSE06": 208.0}, {"member": "n = 1 (Al31Sc16N45O3)", "r²SCAN+rVV10": 204.0, "r²SCAN": 208.0, "PBEsol": 181.0, "LDA": 183.0, "HSE06": 205.0}, {"member": "n = 2 (Al30Sc16N42O6)", "r²SCAN+rVV10": 187.0, "r²SCAN": 191.0, "PBEsol": 167.0, "LDA": 168.0, "HSE06": 189.0}], "agreement": {"margin": 1.5, "all methods": {"on_each_member's_sign": {"agree": 3, "disagree": 0}, "on_each_pair's_order": {"agree": 3, "disagree": 0}}, "r²SCAN against r²SCAN+rVV10": {"on_each_member's_sign": {"agree": 3, "disagree": 0}, "on_each_pair's_order": {"agree": 3, "disagree": 0}, "mean_difference": 4.0, "mean_absolute_difference_as_percent_of_the_mean_size": 2.0, "mean_absolute_difference_in_changes_between_members_as_percent_of_their_mean_size": 0.0}, "PBEsol against r²SCAN+rVV10": {"on_each_member's_sign": {"agree": 3, "disagree": 0}, "on_each_pair's_order": {"agree": 3, "disagree": 0}, "mean_difference": -22.3, "mean_absolute_difference_as_percent_of_the_mean_size": 11.2, "mean_absolute_difference_in_changes_between_members_as_percent_of_their_mean_size": 18.2}, "LDA against r²SCAN+rVV10": {"on_each_member's_sign": {"agree": 3, "disagree": 0}, "on_each_pair's_order": {"agree": 3, "disagree": 0}, "mean_difference": -20.7, "mean_absolute_difference_as_percent_of_the_mean_size": 10.3, "mean_absolute_difference_in_changes_between_members_as_percent_of_their_mean_size": 13.6}, "HSE06 against r²SCAN+rVV10": {"on_each_member's_sign": {"agree": 3, "disagree": 0}, "on_each_pair's_order": {"agree": 3, "disagree": 0}, "mean_difference": 0.667, "mean_absolute_difference_as_percent_of_the_mean_size": 0.7, "mean_absolute_difference_in_changes_between_members_as_percent_of_their_mean_size": 13.6}}}]}